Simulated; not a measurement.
{"formula": "Sr2PtAuIn4", "space_group": "Amm2", "property": "plasma frequency and Fermi velocity", "method": {"name": "r²SCAN", "program": "The DFT code and BoltzTraP2 26.3.1", "known_error": "In our tests on 28 metals, its plasma frequencies missed the measured ones by 13% in the median and were mostly too high, most of all in the magnets Fe and FeSn, at 1.7 and 2.6 times the measured."}, "notes": ["BoltzTraP2 interpolated the bands from 1212 irreducible k-points. The sums over the Fermi surface are at 300 K, without spin–orbit coupling. The plasma frequency is Drude's, unscreened. All electrons are taken to have one mean free path λ, which isn't calculated. Correlations that make electrons heavier are left out."], "values": {"plasma_frequency_eV": 4.36, "rms_fermi_velocity_1e5_m_per_s": 6.86, "resistivity_times_mean_free_path_1e-16_ohm_m2": 19.0, "lowest_plasma_frequency_eV": 3.74, "highest_plasma_frequency_eV": 4.72, "resistivity_times_mean_free_path_along_best_axis_1e-16_ohm_m2": 17.3, "resistivity_times_mean_free_path_along_worst_axis_1e-16_ohm_m2": 23.5}, "structure": {"cell": {"a": 7.872, "b": 4.549, "c": 11.243}, "sites": [["Sr", "2a", 0, 0, 0], ["Sr", "2b", 0.5, 0, 0.126], ["Pt", "2a", 0, 0, 0.2799], ["Au", "2b", 0.5, 0, 0.8424], ["In", "4c", 0.1918, 0, 0.7115], ["In", "4c", 0.2986, 0, 0.4137]], "relaxed_in": "r²SCAN", "starting_structure": "a calculated one from the Open Quantum Materials Database"}, "ground_state": {"method": "r²SCAN", "program": "dft", "energy_above_hull_meV_per_atom": 7, "magnetic_order": "none"}, "notes_on_the_results": {"notes": ["The plasma frequency is 4.72 eV along a, 4.56 along b and 3.74 along c, with a root mean square of 4.36. On their own k-mesh, these sums have 0.39 states per eV and atom at the Fermi level.", "The resistivity times λ is 17.3 × 10⁻¹⁶ Ω m² along b, 17.4 along a and 23.5 along c, with a harmonic mean of 19.0."]}, "run_times": {"this_property": ["r²SCAN single point with band energies (8 atoms, 240 k-points, bands at 75 k-points): 37 s on 4 vCPUs (AMD EPYC).", "r²SCAN single point with band energies, 6 runs (8 atoms, 240 k-points): from 22 s (bands at 460 k-points) to 44 s (bands at 1,212 k-points) on 16 vCPUs (AMD EPYC), summing to 3.0 min.", "BoltzTraP2, band interpolation and Boltzmann transport, 4 runs (8 atoms): from 7 s (6 bands, 460 irreducible k-points) to 15 s (6 bands, 1,212 irreducible k-points) on 4 vCPUs (AMD EPYC), summing to 40 s.", "Together these used 54 vCPU-minutes."]}}